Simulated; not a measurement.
{"formula": "Ru2Si3", "space_group": "Pbcn", "property": "vacancy", "of": {"defect": "Si vacancy", "site": ["Si", "8d", 0.0739, 0.2062, 0.9428], "charge": 0}, "method": {"name": "r²SCAN supercell, relaxed in a fixed cell", "program": "dft", "known_error": "In 25 pure metals the vacancy's energy was 0.3 eV from the measured one on average and up to 1.1 eV off, and five vacancies other than O's in compounds with a gap were 0.2 to 1.1 eV too low; no alloy or metallic compound was checked, and of magnetic compounds only two oxides, whose O vacancies were 0.3 and 0.9 eV too high."}, "notes": ["It is in a supercell of 80 atoms that repeats every 10.5 Å.", "In the compound the chemical potential of Si is at most its element's, and wherever it is lower, the vacancy costs less by as much.", "This functional tends to spread holes that may really be localised, with a distortion and a deep level, and no starting structure was made to localise one.", "Only the neutral defect was calculated, though in a crystal with a gap a charged one may cost less.", "An element's sites are numbered in the order in which the structure lists them.", "The remaining notes are on the crystal's structure and ground state.", "In an intermetallic compound, boride, carbide or silicide of a transition metal, the gap in r²SCAN can be too wide as well as too narrow."], "caution": "The crystal's structure or ground state is in some doubt; see the notes after the results.", "structure": {"cell": {"a": 11.084, "b": 8.946, "c": 5.536}, "sites": [["Ru", "4c", 0, 0.0399, 0.25], ["Ru", "4c", 0, 0.5761, 0.25], ["Ru", "8d", 0.2456, 0.1877, 0.2372], ["Si", "8d", 0.0739, 0.2062, 0.9428], ["Si", "8d", 0.1328, 0.3972, 0.3964], ["Si", "8d", 0.1792, 0.0631, 0.5869]], "relaxed_in": "r²SCAN", "starting_structure": "a calculated one from the Materials Project"}, "values": {"formation_energy_with_its_atom_put_in_its_element_eV": 3.27, "the_same_with_no_atom_moved_eV": 4.01, "element_as": "Si (space group Fd-3m)", "change_of_net_moment_muB": null}, "ground_state": {"method": "r²SCAN", "program": "dft", "energy_above_hull_meV_per_atom": 0, "magnetic_order": "none"}, "notes_on_the_results": {"notes": ["Of the sites that DFT relaxed, the cheapest is Si1.", "Relaxing moves the nearest atoms: 5 Ru by between 0.11 Å inwards and 0.08 Å outwards; 3 Si by 0.01 to 0.18 Å inwards. The only distance that shortens by 0.4 Å or more, to under 3.6 Å, is Ru–Si, from 3.61 to 3.00 Å.", "It has a moment of 0.21 μB. This cell's electrons don't divide between the spins in whole numbers, as a lone defect's would, so its moment is unsure. The crystal's gap in r²SCAN is 0.66 eV, and the vacancy leaves 2.0 empty states in it, about 0.3 eV above the valence band, and 2.0 holes in the valence band or near it. Its filled levels lie in the valence band or near it, so any electrons that it frees lie that low, which doesn't rule out a deep donor. Electrons or holes crowd the band of so small a cell, and an estimate of that, 0.42 eV, has been taken off the energy. Even so, the vacancy's energy can lie 0.5 eV from a lone one's.", "A learned potential (PET-OMat) gave DFT its first guesses. It also pushed the atoms around this vacancy to look for other minima, and found three low ones. None of those led DFT to a clearly lower form. From the undistorted crystal, DFT reached the same energy. Also relaxed: Si2, 0.30 eV higher (its largest move is Si's 0.41 Å and its shortest new contact is Ru–Si at 3.18 Å); Si3, 0.36 eV higher (its largest move is Si's 0.41 Å and its shortest new contact is Ru–Si at 3.19 Å).", "The remaining notes are on the crystal's structure and ground state.", "Learned potentials relaxed some other structures of this formula and put them higher, and DFT didn't calculate them, so one may still be lower."]}, "run_times": {"this_property": ["The learned potential PET-OMat, relaxations of a supercell with a vacancy (79 atoms, 3 defect positions): 2.1 min on 16 vCPUs (Intel Xeon).", "r²SCAN relaxation in a fixed cell, 18 runs (8 k-points): from 50 s (80 atoms, 6 steps) to 5.1 min (79 atoms, 16 steps) on 16 vCPUs (AMD EPYC), summing to 36 min.", "r²SCAN single point, 30 runs: from 21 s (40 atoms, 96 k-points) to 6.8 min (79 atoms, 48 k-points, spin-polarised) on 16 vCPUs (AMD EPYC), summing to 44 min.", "r²SCAN single point (40 atoms, 16 k-points): 20 s on 4 vCPUs (AMD EPYC).", "Together these used 22 vCPU-hours.", "Its runs, timed or not, include those on the perfect crystal, but not any shared ones behind its element's energy."]}}